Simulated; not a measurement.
{"formula": "Ta3Fe8Pt", "space_group": "R3m", "property": "electric field gradients and quadrupole couplings", "method": {"name": "r²SCAN", "program": "dft", "known_error": "These runs use the DFT code's usual PAW data, as the ground state did."}, "notes": ["The gradients are for atoms at rest. Vzz is the tensor's principal value of largest size. A coupling is the size of eQVzz/h, for the isotope's tabulated quadrupole moment Q (Stone, IAEA, INDC(NDS)-0833, 2021). A site's number counts its element's sites in the structure's order.", "Spin–orbit coupling is left out, which can move the gradients at and beside Ta and Pt. In our tests it moved some heavy elements' by next to nothing, and Bi's in Bi₂Se₃ by over half.", "We haven't compared a gradient at Pt with measurement, so the known error doesn't cover it.", "The gradients are those of the magnetic state, whose order, uneven filling of the orbitals or slight distortion can give a site a gradient or an asymmetry that the structure's symmetry forbids. Where it makes a site's atoms differ, the largest is given. An NQR line leaves out the hyperfine field of that order, which would split it.", "The remaining notes are on the crystal's structure and ground state.", "r²SCAN puts the magnetic metals Cr, Fe and Co too low in energy beside many of their compounds, so one that has been made can seem unstable, most of all where that element is among its competing phases.", "r²SCAN can give a metal moments that are too large, or that the real one lacks, and can choose the wrong order."], "structure": {"cell": {"a": 4.814, "c": 23.626}, "sites": [["Ta", "3a", 0, 0, 0], ["Ta", "3a", 0, 0, 0.1268], ["Ta", "3a", 0, 0, 0.5074], ["Fe", "3a", 0, 0, 0.3157], ["Fe", "3a", 0, 0, 0.8146], ["Fe", "9b", 0.1651, 0.8349, 0.3988], ["Fe", "9b", 0.1673, 0.8327, 0.8982], ["Pt", "3a", 0, 0, 0.629]], "relaxed_in": "r²SCAN", "starting_structure": "a guess, made by putting other elements into another crystal's structure, and relaxing or resizing it with learned potentials"}, "values": {"sites": {"Ta1": {"Vzz_1e21_V_per_m2": -0.52, "asymmetry": 0.0, "isotope": "181Ta", "quadrupole_coupling_size_MHz": 39.5, "highest_NQR_line_MHz": 8.47}, "Ta2": {"Vzz_1e21_V_per_m2": -5.47, "asymmetry": 0.0, "isotope": "181Ta", "quadrupole_coupling_size_MHz": 419, "highest_NQR_line_MHz": 89.9}, "Ta3": {"Vzz_1e21_V_per_m2": 0.61, "asymmetry": 0.0, "isotope": "181Ta", "quadrupole_coupling_size_MHz": 46.4, "highest_NQR_line_MHz": 9.94}, "Fe1": {"Vzz_1e21_V_per_m2": -5.37, "asymmetry": 0.0}, "Fe2": {"Vzz_1e21_V_per_m2": -5.3, "asymmetry": 0.0}, "Fe3": {"Vzz_1e21_V_per_m2": -4.9, "asymmetry": 0.33}, "Fe4": {"Vzz_1e21_V_per_m2": -5.24, "asymmetry": 0.33}, "Pt": {"Vzz_1e21_V_per_m2": 0.02}}}, "ground_state": {"method": "r²SCAN", "program": "dft", "energy_above_hull_meV_per_atom": 12, "magnetic_order": "ferrimagnetic"}, "notes_on_the_results": {"notes": ["By Löwdin's projections in the DFT code, Pt's d orbitals hold 8.93 electrons, and dxy + dx²−y² − (dxz + dyz)/2 − dz² is 0.00, with z along the axis of Vzz. These counts move charge from anions to cations, so they compare only between sites with like neighbours, and to about 0.03 electron. A positive imbalance makes Vzz more positive, but uneven p orbitals, which aren't counted, often outweigh it.", "The gradient at Pt is what is left of large parts that cancel.", "At Ta1, Ta2, Ta3, Fe1, Fe2, Fe3 and Fe4, a coarser mesh of k-points may change the gradient by up to a quarter, or by 0.04 × 10²¹ V/m² where it is small.", "At Pt the asymmetry comes out as 0.00, with Vzz along c (towards a neighbouring Ta). Only Vzz is given as a value, and it shows only that the gradient is near zero, since in a metal so small a one may be mostly the k-mesh's noise."]}, "run_times": {"this_property": ["r²SCAN single point with electric field gradients (12 atoms, 1,323 k-points, spin-polarised): 2.3 min on 16 vCPUs (Intel Xeon).", "r²SCAN single point with electric field gradients on a coarser k-mesh as a check (12 atoms, 500 k-points, spin-polarised): 3.8 min on 4 vCPUs (Intel Xeon).", "r²SCAN single point (12 atoms, 500 k-points, spin-polarised): 52 s on 16 vCPUs (AMD EPYC).", "Together these used 66 vCPU-minutes."]}}